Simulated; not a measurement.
{"property": "how strain changes a hop's barrier", "host": "fcc Ag", "formula": "Ag", "defect": "In on a site of Ag paired with a vacancy of Ag", "symbol": "In_Ag–v_Ag", "method": "Plane-wave PAW DFT, in a supercell of 108 sites with 4×4×4 k-points, Methfessel–Paxton smearing of 0.2 eV and the defect's own symmetry, at 0 K and without vibrations, dispersion or spin–orbit coupling. The starts are the lowest form and the highest saddle of the lowest path for long-range travel that a search with elastic bands had found in r²SCAN, without strain and with an older build. That path keeps the vacancy within 4.2 Å of the guest. PBEsol relaxed the atoms to 0.005 eV/Å without strain, and to 0.01 at each strain of the series. The saddle, to twice those forces, came from a minimum-mode search on 2×2×2 k-points that tested its curvature and order once but not its ends, and was mostly followed by relaxations across that mode and our own Newton steps along it. r²SCAN and RPBE each moved the atoms again, without strain. Each method has its own lattice and elastic constants, and its cutoff's middle is 390 eV in PBEsol, 450 eV in r²SCAN and 390 eV in RPBE. Each relaxed cell was searched for lower electronic states of that symmetry. A strained one starts from the unstrained structure and magnetic order, so another form may come lower under strain. Dipoles come from the stress less the perfect supercell's, averaged over the defect's own symmetry.", "known_error": "This kind missed its check against measurements. The main methods missed five measured migration volumes, all small and four of them in metals, by 93% of their mean size on average, and one in its sign. PBEsol came within 15% on average of ten activation volumes of diffusion in Cu, Ag, Au and Al, but those are mostly the vacancy's formation. Five interstitials' anisotropies at rest in bcc metals came within 4% on average, though four were measured only as one range. No compound or saddle's anisotropy was checked. The k-mesh suits the barrier and the migration volume, in which its error mostly cancels, but is coarse for each state's own relaxation volume and dipole. ", "definitions": "Strain and stress are positive in tension. The conventional cell's a lies along x and its b in the plane of x and y, and tensors are listed as xx, yy, zz, yz, xz and xy. The elastic dipole is minus the formation energy's slope in the strain, with the atoms' chemical potentials fixed. The relaxation volume is that energy's slope in the pressure, where 1 Å³ is 6.24 meV/GPa. It's the crystal's change of volume at a fixed number of sites. An atom's listed neighbours are only its nearest, and may leave out bonds that are over about a tenth longer. So these volumes and the series leave out the new site that a vacancy's atom may take elsewhere, which its formation volume and enthalpy would include. The barrier is the saddle's energy over the lowest form's, which needn't lie beside it, and leaves out the defect's formation. The migration dipole is the saddle's less the mean over the lowest form's orientations, and a positive migration volume means that pressure raises the barrier. Under biaxial strain the crystal is a film on the named plane with a free face, and under uniaxial stress a bar along the named direction with free sides, both by linear elasticity. Slopes are for the printed orientation under each equivalent plane or direction. The series takes at each sign the one that lowers the energy most, as if the defect could turn, and does so for the form and the saddle separately, so it gives the easiest copy of this hop, which needn't be enough for long-range travel. The barrier's slopes hold only while a strain splits the lowest form's orientations by less than kT.", "notes": ["In this host even 6×6×6 k-points leave a solute's relaxation volume somewhat uncertain. ", "Another form lay within 0.15 eV of the lowest, and could fall below it under strain."], "host_crystal": {"space_group": "Fm-3m", "a_b_c_Å": {"PBEsol": [4.054, 4.054, 4.054], "r²SCAN": [4.105, 4.105, 4.105], "RPBE": [4.211, 4.211, 4.211]}, "volume_per_atom_Å3": {"PBEsol": 16.65, "r²SCAN": 17.29, "RPBE": 18.67}, "bulk_modulus_GPa": {"PBEsol": 119, "r²SCAN": 103, "RPBE": 74}, "elastic_constants_in_PBEsol_GPa": {"C11": 144, "C12": 106, "C44": 53}}, "lowest_form": {"structure_in_PBEsol": {"point_group_within_0.04_Å": "mm2", "in_words": "One In has 11 Ag at 2.83 to 2.98 Å, and lies on a site of Ag, which in the perfect crystal has 12 neighbours at a mean 2.87 Å. A site of Ag, which in the perfect crystal has 12 neighbours at a mean 2.87 Å, is empty, with 1 In at 2.75 Å and 11 Ag at 2.83 to 2.86 Å from its middle.", "nearest_atoms_Å": ["In 0.97 -0.97 0.00", "Ag -2.97 2.97 0.00", "Ag -2.98 -1.02 0.00", "Ag 1.02 2.98 0.00", "Ag -1.00 -1.03 2.04", "Ag 1.03 1.00 2.04", "Ag -2.98 0.98 2.01", "Ag -0.98 2.98 2.01", "Ag -1.00 -1.03 -2.04", "Ag 1.03 1.00 -2.04", "Ag -2.98 0.98 -2.01", "Ag -0.98 2.98 -2.01", "Ag 3.08 0.99 0.00", "Ag -0.99 -3.08 0.00", "Ag 3.08 -1.05 2.04", "Ag 1.05 -3.08 2.04", "Ag 3.08 -1.05 -2.04", "Ag 1.05 -3.08 -2.04", "Ag 3.08 -3.08 0.00"]}, "Bader_charges_and_volumes_in_PBEsol": "In +0.52 e and 18.2 Å³", "elastic_dipole_eV": {"PBEsol": [-1.4, -1.4, -0.9, 0.0, 0.0, 0.0], "r²SCAN": [-1.2, -1.2, -0.7, 0.0, 0.0, -0.1], "RPBE": [-0.4, -0.4, 0.1, 0.0, 0.0, 0.0]}, "relaxation_volume_Å3": {"PBEsol": -1.6, "r²SCAN": -1.6, "RPBE": -0.6}}, "saddle": {"structure_in_PBEsol": {"point_group_within_0.04_Å": "m", "in_words": "One In has 12 Ag at 2.83 to 3.06 Å, and lies 0.16 Å from a site of Ag, which in the perfect crystal has 12 neighbours at a mean 2.87 Å. One Ag lies between the sites, with 4 Ag at 2.65 to 2.67 Å. A site of Ag, which in the perfect crystal has 12 neighbours at a mean 2.87 Å, is empty, with 7 Ag at 2.75 to 2.84 Å and 4 Ag at 3.01 to 3.02 Å from its middle. A site of Ag, which in the perfect crystal has 12 neighbours at a mean 2.87 Å, is empty, with 1 In at 2.71 Å, 6 Ag at 2.75 to 2.86 Å and 4 Ag at 3.02 to 3.03 Å from its middle.", "nearest_atoms_Å": ["In 2.18 -0.70 0.00", "Ag -0.72 0.27 0.00", "Ag -1.78 1.27 2.21", "Ag -1.78 1.27 -2.21", "Ag 0.30 -0.82 2.21", "Ag 0.30 -0.82 -2.21", "Ag -3.66 1.17 0.00", "Ag -1.68 3.15 0.00", "Ag 0.21 -2.73 0.00", "Ag 2.27 3.22 0.00", "Ag -3.72 -2.78 0.00", "Ag 2.28 1.24 2.05", "Ag 2.28 1.24 -2.05", "Ag -3.73 -0.79 2.02", "Ag 0.27 3.22 2.02", "Ag -3.73 -0.79 -2.02", "Ag 0.27 3.22 -2.02", "Ag -1.74 -2.79 2.03", "Ag -1.74 -2.79 -2.03", "Ag 4.33 1.24 0.00"]}, "Bader_charges_and_volumes_in_PBEsol": "In +0.52 e and 17.6 Å³; Ag +0.01 e and 20.0 Å³", "elastic_dipole_eV": {"PBEsol": [-0.9, -1.1, 4.8, 0.0, 0.0, -0.4], "r²SCAN": [-0.9, -0.9, 4.5, 0.0, 0.0, -0.3], "RPBE": [-0.1, -0.1, 4.5, 0.0, 0.0, -0.3]}, "relaxation_volume_Å3": {"PBEsol": 1.2, "r²SCAN": 1.4, "RPBE": 3.1}}, "hop": {"largest_moves_between_its_ends": "Ag by (2.0, 2.0, 0.0) Å", "barrier_eV": {"PBEsol": 0.74, "r²SCAN": 0.64, "RPBE": 0.55}, "migration_dipole_eV": {"PBEsol": [0.3, 0.1, 6.0, 0.0, 0.0, -0.4], "r²SCAN": [0.2, 0.2, 5.5, 0.0, 0.0, -0.3], "RPBE": [0.2, 0.2, 4.8, 0.0, 0.0, -0.3]}, "migration_volume_Å3": {"PBEsol": 2.9, "r²SCAN": 3.1, "RPBE": 3.7}, "slopes_of_the_barrier": {"meV_per_%_of_biaxial_strain": {"(1 1 1), (1 1 -1)": {"PBEsol": -29, "r²SCAN": -26, "RPBE": -23}, "(1 -1 -1), (1 -1 1)": {"PBEsol": -18, "r²SCAN": -18, "RPBE": -17}}, "meV_per_%_of_strain_under_uniaxial_stress": {"[1 0 0]": {"PBEsol": 23, "r²SCAN": 23, "RPBE": 19}, "[0 1 0]": {"PBEsol": 25, "r²SCAN": 23, "RPBE": 19}, "[0 0 1]": {"PBEsol": -58, "r²SCAN": -54, "RPBE": -46}}}, "classical_rates_with_an_assumed_prefactor_of_1e13_per_s": {"at_400_°C": {"log10_of_hops_per_s": {"PBEsol": 7.5, "r²SCAN": 8.2, "RPBE": 8.9}, "factor_at_1_GPa_of_pressure": {"PBEsol": 0.74, "r²SCAN": 0.72, "RPBE": 0.67}, "range_of_the_methods_in_decades": 1.4}}}, "agreement_of_the_methods": "Each of the defect's volumes and slopes has 3 methods. Of the 8 that aren't close to zero, they agree on every sign, and their range is a median 23% of the largest size.", "series_in_PBEsol": {"hydrostatic_pressure": {"volume_change_%": [-1.5, 0.0, 1.5], "pressure_GPa": [1.87, 0.0, -1.7], "lowest_form": {"mean_distance_from_In_to_its_11_nearest_Ag_Å": [2.876, 2.892, 2.908], "mean_distance_from_an_empty_site_of_Ag_to_its_neighbours_Å": [2.818, 2.835, 2.852]}, "saddle": {"mean_distance_from_In_to_its_12_nearest_Ag_Å": [2.907, 2.923, 2.939], "mean_distance_from_an_empty_site_of_Ag_to_its_neighbours_less_any_that_has_left_its_site_Å": [2.867, 2.884, 2.9]}, "barrier_eV": [0.771, 0.739, 0.708]}, "biaxial_strain_on_(1 1 1)_unless_another_is_named": {"strain_%": [-2.0, -1.0, 0.0, 1.0, 2.0], "stress_GPa": [-4.72, -2.18, 0.0, 1.84, 3.35], "volume_change_per_unit_strain": 1.12, "lowest_form": {"mean_distance_from_In_to_its_11_nearest_Ag_Å": [2.872, 2.882, 2.892, 2.902, 2.912], "mean_distance_from_an_empty_site_of_Ag_to_its_neighbours_Å": [2.808, 2.822, 2.835, 2.847, 2.861]}, "saddle": {"plane": ["(1 -1 -1)", "(1 -1 -1)", null, "(1 1 1)", "(1 1 1)"], "mean_distance_from_In_to_its_12_nearest_Ag_Å": [2.898, 2.91, 2.923, 2.934, 2.946], "mean_distance_from_an_empty_site_of_Ag_to_its_neighbours_less_any_that_has_left_its_site_Å": [2.861, 2.873, 2.884, 2.897, 2.913]}, "barrier_eV": [0.777, 0.757, 0.739, 0.707, 0.666]}, "uniaxial_stress_along_[1 0 0]_unless_another_is_named": {"strain_%": [-1.0, 0.0, 1.0], "stress_GPa": [-0.51, 0.0, 0.56], "volume_change_per_unit_strain": 0.15, "lowest_form": {"direction": ["[1 0 0]", null, "[0 0 1]"], "mean_distance_from_In_to_its_11_nearest_Ag_Å": [2.892, 2.892, 2.896], "mean_distance_from_an_empty_site_of_Ag_to_its_neighbours_Å": [2.833, 2.835, 2.836]}, "saddle": {"direction": ["[0 1 0]", null, "[0 0 1]"], "mean_distance_from_In_to_its_12_nearest_Ag_Å": [2.924, 2.923, 2.925], "mean_distance_from_an_empty_site_of_Ag_to_its_neighbours_less_any_that_has_left_its_site_Å": [2.882, 2.884, 2.885]}, "barrier_eV": [0.715, 0.739, 0.685]}}, "run_times": ["PBEsol relaxation and search for lower states of the perfect supercell, in the DFT code (108 atoms): 141 s on 16 vCPUs (AMD EPYC).", "PBEsol relaxation and search for lower states, in the DFT code (107 atoms): 512 s on 16 vCPUs (Intel Xeon 6975P-C).", "PBEsol relaxations and searches for lower states under strain of the perfect supercell, in the DFT code, 6 runs (108 atoms): 252 to 901 s each on 16 vCPUs (AMD EPYC).", "PBEsol relaxations and searches for lower states under strain, in the DFT code (107 atoms): 1,012 s on 16 vCPUs (Intel Xeon 6975P-C).", "PBEsol relaxations and searches for lower states under strain, in the DFT code, in which at least one calculation stopped for want of memory, 2 runs (107 atoms): 406 to 568 s each on 16 vCPUs (AMD EPYC, Intel Xeon 6975P-C).", "PBEsol relaxations and searches for lower states under strain, in the DFT code, 2 runs (107 atoms): 873 to 8,091 s each on 32 vCPUs (AMD EPYC, Intel Xeon).", "PBEsol saddle search, in the DFT code (107 atoms): 359 s on 16 vCPUs (AMD EPYC).", "PBEsol saddle search and search for lower states, in the DFT code, in which at least one calculation stopped for want of memory (107 atoms): 683 s on 16 vCPUs (Intel Xeon 6975P-C).", "PBEsol saddle search and search for lower states, in the DFT code (107 atoms): 355 s on 32 vCPUs (Intel Xeon).", "PBEsol saddle searches and searches for lower states under strain, in the DFT code, in which at least one calculation stopped for want of memory, 3 runs (107 atoms): 562 to 645 s each on 16 vCPUs (AMD EPYC, Intel Xeon).", "PBEsol saddle searches and searches for lower states under strain, in the DFT code, 3 runs (107 atoms): 675 to 2,029 s each on 32 vCPUs (AMD EPYC, Intel Xeon).", "PBEsol saddle searches and searches for lower states under strain, in the DFT code, in which at least one calculation stopped for want of memory (107 atoms): 574 s on 32 vCPUs (AMD EPYC).", "r²SCAN relaxation and search for lower states of the perfect supercell, in the DFT code (108 atoms): 236 s on 16 vCPUs (AMD EPYC).", "r²SCAN relaxation and search for lower states, in the DFT code, in which at least one calculation stopped for want of memory (107 atoms): 817 s on 16 vCPUs (Intel Xeon).", "r²SCAN relaxation and search for lower states, in the DFT code (107 atoms): 465 s on 32 vCPUs (AMD EPYC 9755).", "r²SCAN saddle search and search for lower states, in the DFT code, in which at least one calculation stopped for want of memory (107 atoms): 1,853 s on 16 vCPUs (AMD EPYC 9755).", "r²SCAN saddle search and search for lower states, in the DFT code (107 atoms): 748 s on 32 vCPUs (AMD EPYC 9755).", "RPBE relaxation and search for lower states of the perfect supercell, in the DFT code (108 atoms): 69 s on 16 vCPUs (AMD EPYC).", "RPBE relaxation and search for lower states, in the DFT code (107 atoms): 818 s on 16 vCPUs (Intel Xeon).", "RPBE saddle search and search for lower states, in the DFT code, in which at least one calculation stopped for want of memory (107 atoms): 1,299 s on 16 vCPUs (Intel Xeon).", "RPBE saddle search and search for lower states, in the DFT code (107 atoms): 359 s on 32 vCPUs (AMD EPYC 9755)."]}